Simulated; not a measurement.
{"formula": "Au3GeSb", "space_group": "C2/m", "property": "orbital make-up of the electronic states", "method": {"name": "r²SCAN, with Löwdin's projections of the states", "program": "our DFT code", "known_error": "In our tests on 61 crystals, our DFT code and VASP agreed within 0.05 eV on a centre and 1 point on a share nine times in ten, but another choice of orbitals often changes a share by 10 to 60% of itself, and typically moves a centre by 0.1 eV, or by 0.3 for an early metal's d and 0.7 for a metal's p."}, "notes": ["Our DFT code projects the states on free atoms' orbitals, made orthogonal by Löwdin's method, and our own script averages over energy, so counts and shares are approximate.", "A shell's centre is the mean energy of the middle 80% of its filled states, over all its element's atoms, and its marks are the means around their 10% and 90% points. Its count includes its share of the bonds, so a formally empty shell has one too.", "Energies are from the Fermi level, and states are counted down to −12 eV, or −17 for Ge 4s, Ge 4p, Sb 5s and Sb 5p. A shell may have gaps between its marks, so its centre is a mean and needn't be a level. Weight in a distant band can pull a mark far out, and the centre too.", "Densities of states are of both spins, and are converged to about 5%, except beside narrow peaks and in dips. Those at the Fermi level are averaged over about 0.1 eV, so beside a steep edge they take in its tail.", "The rest of the states lies in shells that aren't named, such as most elements' outer s, or in no orbital, as between the atoms. Most metals' empty p shells aren't projected on, so their neighbours' counts and shares take in part of that weight.", "These states are calculated without spin–orbit coupling, which would split Au 5d and Sb 5p."], "structure": {"cell": {"a": 13.22, "b": 4.457, "c": 7.631, "beta": 105.92}, "sites": [["Au", "4i", 0.0885, 0, 0.1491], ["Au", "4i", 0.1866, 0, 0.5234], ["Au", "4i", 0.3849, 0, 0.0632], ["Ge", "4i", 0.1931, 0, 0.8576], ["Sb", "4i", 0.4322, 0, 0.6294]], "relaxed_in": "r²SCAN", "starting_structure": "a calculated one from the Alexandria database"}, "values": {"filled_shells": {"Au 5d": {"electrons_per_atom": 9.7, "centre_eV": -4.65, "lower_mark_eV": -6.2, "upper_mark_eV": -3.0}, "Ge 4s": {"electrons_per_atom": 1.7, "centre_eV": -8.24, "lower_mark_eV": -10.7, "upper_mark_eV": -1.9}, "Ge 4p": {"electrons_per_atom": 2.7, "centre_eV": -3.62, "lower_mark_eV": -7.0, "upper_mark_eV": -0.6}, "Sb 5s": {"electrons_per_atom": 1.8, "centre_eV": -9.45, "lower_mark_eV": -11.3, "upper_mark_eV": -2.8}, "Sb 5p": {"electrons_per_atom": 3.4, "centre_eV": -3.58, "lower_mark_eV": -6.7, "upper_mark_eV": -0.6}}, "states_at_the_fermi_level_per_eV_per_atom": 0.3, "mean_states_per_eV_per_atom_in_ranges_from_the_fermi_level": {"−1.5 to 0 eV": 0.42, "−0.3 to 0 eV": 0.35, "0 to 0.3 eV": 0.26, "0 to 1.5 eV": 0.31}, "shares_at_the_fermi_level_percent": {"Sb 5p": 31, "Ge 4p": 24, "Au 5d": 19, "Ge 4s": 4, "Sb 5s": 3, "the rest": 19}, "states_at_the_fermi_level_per_eV_per_atom_of_its_element": {"Au 5d": 0.096, "Ge 4s": 0.058, "Ge 4p": 0.36, "Sb 5s": 0.044, "Sb 5p": 0.47}}, "ground_state": {"method": "r²SCAN", "program": "our DFT code", "energy_above_hull_meV_per_atom": 87, "magnetic_order": "none"}, "notes_on_the_results": {"notes": ["Within 1.5 eV of the Fermi level the density of states, per eV and atom and averaged over about 0.1 eV, is highest (0.49) at −0.80 eV. Within 1.5 eV of the Fermi level it is lowest (0.25) at +0.25 eV.", "The remaining notes are on the crystal's structure and ground state.", "The crystal's relaxation began in space group P-1 with 10 atoms in the primitive cell, and ended within 0.03 Å of the higher symmetry of space group C2/m."]}, "run_times": {"this_property": ["Our DFT code, r²SCAN single point with density of states (10 atoms, 270 k-points, 1,584-point k-mesh for the density of states): 81 s on 16 vCPUs (AMD EPYC)."]}}